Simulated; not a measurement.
{"title": "the dangling bond of (*Ge)₃Ge• taking F from PF₅, on Ge(111), with one H on each top Ge atom", "sort": "a dangling bond's halogenation", "process": "chemical etching, by neutral molecules or atoms in a vacuum, with no ions, light or solvent", "equation": "(*Ge)₃Ge• + PF₅(g) → (*Ge)₃GeF + PF₄(g)", "notation": "A star marks an atom that is bound to the rest of the solid, a dot a dangling bond, and (g) one molecule or atom in the gas.", "surface": "Ge(111), with one H on each top Ge atom. On the reacting Ge atom, H was taken off, which leaves a dangling bond.", "molecules": ["PF₅, phosphorus pentafluoride"], "series": [{"series": "A dangling bond takes a halogen from a molecule (the surface: Ge(111), with one H on each top Ge atom; the site: 1; the atom's end groups: none; the atom's bonds to the solid: 3)", "what_changes": "the etchant", "here": "PF₅"}, {"series": "A dangling bond takes a halogen from a molecule (the etchant: PF₅; the atom's end groups: none; the atom's bonds to the solid: 3)", "what_changes": "the surface and its site", "here": "Ge(111), with one H on each top Ge atom; site 1; (*Ge)₃Ge"}], "method": {"slab": "The slab was cut from the bulk crystal, with 3 bilayers and an H-capped back. The lowest bilayer and its H are held. For this record DFT relaxed all but the 27 held atoms of the slab's 71 (Ge₅₄H₁₇), in a periodic cell of 12.00 by 12.00 Å at 120° (1.25 nm²) that is 27.5 Å high. The cell's sides and the held atoms' places were set beforehand, with our DFT code, another plane-wave PAW code.", "dft": "Plane-wave PAW DFT in VASP 6.6.1, with a cutoff of 500 eV, a 2×2 mesh of k-points shifted from Γ by 0.5 and 0.5 of a step, Gaussian smearing of 0.01 eV and a dipole correction. Each gas is one molecule in a box, at the same cutoff. The PAW datasets are VASP's F_GW_new, Ge_GW, Ge_d, H_GW and P_h, whose projectors are applied in real space on slabs. Of an element's two, the one with the d shell as valence is for its atoms in the bonds that the search named, those that leave, those bound to N, O or F before the step, and a gas's. Structures were converged on r²SCAN+rVV10's own forces, to 0.045 eV/Å unless a doubt says otherwise, by our optimiser, in which a learned potential only chooses the next point. Each energy is then a single point from a fresh start, with its total moment held at a whole number. Where a closed shell on a slab had orbitals that polarise easily, or a narrow gap, a start with opposed moments was tried too, and a triplet if that won, if the gap was narrow or, in r²SCAN+rVV10, if one atom had filled and empty levels close together. A molecule with a small gap was tried at other total moments. Other methods began from r²SCAN+rVV10's moments, and on a slab kept an open shell's total. The lowest state is given, and that search can miss a lower one. The values in HSE06-D3(BJ), rev-vdW-DF2 and RPBE are such single points on r²SCAN+rVV10's structures, and not those methods' own minima or saddles. RPBE has no dispersion term, so can put a state that dispersion binds, as it does a large adsorbed molecule, far too high. Short launches in RPBE start each run, seed its spins, and print the charges of r²SCAN+rVV10's orbitals, which they then hold still. Their energies and forces, of which VASP can warn, aren't used. HSE06's exact exchange is on VASP's coarser grid (PRECFOCK = Fast), which by an estimate puts about 1% of such cases off by 0.02 to 0.05 eV, or over 10% of a small value.", "search": "Paths were searched with the potential PET-MAD (PET-MAD-S 1.6, learned from r²SCAN without spin), with D3(BJ) added. From 1 choice of reacting atoms it relaxed 112 poses with the bonds half made, tried to climb from 16 of them to saddles, and drove the bonds from 10 other starts, and found 22 paths, repeats included. 4 of the lowest paths were then tried in DFT. The record gives one that runs downhill from the gas if there is one, and otherwise the lowest, preferring those without side reactions. Each saddle has a negative curvature in DFT, and was followed down on both sides. A lower path, or another reaction altogether, may exist. Any barrier between the gas and the path's start wasn't searched for in DFT. Beside those counts, a second search from 36 new starts, with another learned potential, offered DFT two further paths. The lowest product was also sought by a second search, from new starts.", "clusters": "A value “on a cluster” is the slab's in HSE06-D3(BJ), plus the named method's less HSE06-D3(BJ)'s on H9F5Ge4P, which is cut from each structure around the reacting atoms, with H on its 9 cut bonds. A gas is its own cluster. Those runs are PySCF's, all-electron and scalar-relativistic (X2C), with density fitting and no counterpoise correction. The functionals are in x2c-TZVPPall with added diffuse functions, and the VV10 and rVV10 terms are evaluated on densities that were converged without them. Whatever the cluster leaves out, such as most of a molecule's binding by dispersion, stays the hybrid's. As a test of the cut, the change from r²SCAN+rVV10 to HSE06-D3(BJ) in the reaction energy differs by 0.00 eV between cluster and slab, or 0% of that value. In six steps of deposition, ωB97M-V's values on a cluster lay a mean 0.07 eV (6%) from its values on the whole slab in our DFT code, mostly binding more, and 0.19 eV (25%) for one adsorption.", "zero_point_terms": "They are harmonic, from the vibrations of 10 atoms at and around the reacting bonds, with all the others held. DFT's are from central differences of 0.03 Å, which soften the turning of an X–H, so that a free H₂'s or HF's reads up to about 200i cm⁻¹. "}, "known_errors": ["For five abstractions of H from silanes and germane by H or Br atoms in the gas, whose measured activation energies are 0.03 to 0.22 eV, r²SCAN+rVV10 and HSE06-D3(BJ) gave no barrier, and CCSD(T) on r²SCAN+rVV10's paths was 67% too low, so all missed our mark. These checks, and any counts of repeated searches, are from calculations in our DFT code, another code. The quickest 26 of 28 steps that were searched afresh in both codes had the same sort of outcome, though in one a search found only a part of the path. Their r²SCAN+rVV10 barriers and other energies differed by a mean 0.018 eV (under 2%), and by at most 0.05 eV but for two reaction energies (0.13 and 0.28 eV), whose searches probably found different products. The other 2 weren't compared.", "In a random 44 steps with a whole barrier, a harder search from another seed moved that by a mean 0.04 eV (3%), and lowered no highest saddle by over 0.05 eV, but in two it found only a barrier 0.3 or 0.5 eV (5 or 48%) higher. Of eight with a partial or stray path, it lowered one by 1.05 eV (75% of those barriers' mean). Of 11 with no barrier, it gave a saddle in one. ", "Energies are electronic ones, extrapolated to no smearing, with no zero-point, thermal or entropy terms and no spin–orbit coupling. They hold for this slab and coverage, and the slab's size wasn't varied for this case."], "doubts": ["Semilocal DFT spreads an unpaired electron too widely, which usually lowers a radical's barriers, and can remove them.", "Some of these results are doubtful; see the notes after them."], "reacting_bonds": {"mechanism_searched": "The reacting Ge atom takes F from the molecule, whose rest leaves as a radical.", "site_and_mechanism": "directly", "bonds_to_form": ["Ge46–F73"], "bonds_to_break": ["F73–P72"]}, "outcome": "One saddle was found on the path. The step's largest rise is from the path's start to the products apart.", "values": [{"quantity": "barrier", "definition": "The energy of the saddle less that of the path's start.", "eV": {"r²SCAN+rVV10": 0.99, "HSE06-D3(BJ)": 0.91, "rev-vdW-DF2": 1.14, "RPBE": 1.09, "ωB97M-V on a cluster": null}, "agreement": "The slab's 3 methods with dispersion span 0.23 eV, or 23% of r²SCAN+rVV10's value.", "zero_point_term_to_add_eV": {"r²SCAN+rVV10": -0.04}}, {"quantity": "saddle's energy from the gas", "definition": "The energy of the saddle less that of the reactants apart. It's negative where the saddle lies below the gas's level.", "eV": {"r²SCAN+rVV10": 0.48, "HSE06-D3(BJ)": 0.63, "rev-vdW-DF2": 0.37, "RPBE": 1.07, "ωB97M-V on a cluster": 0.7}, "agreement": "The slab's 3 methods with dispersion agree on the sign, and span 0.26 eV, or 54% of r²SCAN+rVV10's value. RPBE, without dispersion, has the same sign as r²SCAN+rVV10.", "zero_point_term_to_add_eV": {"r²SCAN+rVV10": -0.06}}, {"quantity": "reverse barrier", "definition": "The energy of the saddle less that of the path's end.", "eV": {"r²SCAN+rVV10": 0.17, "HSE06-D3(BJ)": 0.25, "rev-vdW-DF2": 0.15, "RPBE": 0.43, "ωB97M-V on a cluster": 0.28}, "agreement": "The slab's 3 methods with dispersion span 0.10 eV, or 59% of r²SCAN+rVV10's value.", "zero_point_term_to_add_eV": {"r²SCAN+rVV10": 0.01}}, {"quantity": "largest rise", "definition": "Each method's own largest rise from one state to a later one, between the reactants and the products, among the states that it calculated. In r²SCAN+rVV10 it's from the path's start to the products apart.", "eV": {"r²SCAN+rVV10": 1.21, "HSE06-D3(BJ)": 1.0, "rev-vdW-DF2": 1.32, "RPBE": 1.09, "ωB97M-V on a cluster": null}, "agreement": "The slab's 3 methods with dispersion span 0.32 eV, or 26% of r²SCAN+rVV10's value.", "zero_point_term_to_add_eV": {"r²SCAN+rVV10": -0.05}}, {"quantity": "adsorption energy", "definition": "The energy of the path's start less that of the reactants apart. It's negative where the gas binds, before any of its bonds parts. In that state it already has a chemical bond to the surface (Ge46–P72 at 2.40 Å). Only places near the reacting sites were searched.", "eV": {"r²SCAN+rVV10": -0.51, "HSE06-D3(BJ)": -0.28, "rev-vdW-DF2": -0.77, "RPBE": -0.03, "ωB97M-V on a cluster": null}, "agreement": "The slab's 3 methods with dispersion agree on the sign, and span 0.49 eV, or 96% of r²SCAN+rVV10's value.", "zero_point_term_to_add_eV": {"r²SCAN+rVV10": -0.02}}, {"quantity": "reaction energy", "definition": "The energy of the products apart less that of the reactants apart. It's negative where the step releases energy. The surface after was relaxed from this path's end, and may not be in its lowest form.", "eV": {"r²SCAN+rVV10": 0.7, "HSE06-D3(BJ)": 0.72, "rev-vdW-DF2": 0.55, "RPBE": 0.45, "ωB97M-V on a cluster": 0.78}, "agreement": "The slab's 3 methods with dispersion agree on the sign, and span 0.17 eV, or 24% of r²SCAN+rVV10's value. RPBE, without dispersion, has the same sign as r²SCAN+rVV10.", "zero_point_term_to_add_eV": {"r²SCAN+rVV10": -0.07}}, {"quantity": "reaction energy before anything leaves", "definition": "The energy of the path's end less that of the reactants apart.", "eV": {"r²SCAN+rVV10": 0.31, "HSE06-D3(BJ)": 0.38, "rev-vdW-DF2": 0.22, "RPBE": 0.64, "ωB97M-V on a cluster": 0.42}, "agreement": "The slab's 3 methods with dispersion agree on the sign, and span 0.16 eV, or 52% of r²SCAN+rVV10's value. RPBE, without dispersion, has the same sign as r²SCAN+rVV10.", "zero_point_term_to_add_eV": {"r²SCAN+rVV10": -0.06}}, {"quantity": "desorption energy of what leaves", "definition": "The energy of the products apart less that of the path's end. It includes the surface's relaxation afterwards, and no barrier to it was searched for.", "eV": {"r²SCAN+rVV10": 0.38, "HSE06-D3(BJ)": 0.35, "rev-vdW-DF2": 0.33, "RPBE": -0.19, "ωB97M-V on a cluster": 0.36}, "agreement": "The slab's 3 methods with dispersion agree on the sign, and span 0.05 eV, or 13% of r²SCAN+rVV10's value. RPBE, without dispersion, has the opposite sign to r²SCAN+rVV10.", "zero_point_term_to_add_eV": {"r²SCAN+rVV10": -0.01}}], "notes": ["A separate search over sites and conformers found no product of this equation alone that lies more than 0.05 eV below this path's.", "ωB97M-V on a cluster gave no energy for the path's start. A closed shell or a doublet on the cluster can't stand for the slab's spin.", "HSE06-D3(BJ)'s values, and any that build on them, are less sure for the path's start, where r²SCAN+rVV10's gap is under 0.3 eV, since exact exchange on so few k-points can open a false gap."], "states": {"about": "All of these are r²SCAN+rVV10's, unless a key names another method. An atom's number is its place in the cell, and a bonded neighbour is any atom within about 1.3 times the sum of the covalent radii, which at a saddle can be a mere contact. Energies count from the surface before the step, with any arriving gas far away. An imaginary wavenumber is from DFT's curvature along a direction that the optimiser's model gave, so its size is roughly a lower limit. An atom's moment is that within its Voronoi cell. A slab's gap and edges are those of the whole thin slab at its k-points, surface states and underside included, so they aren't the material's own. Those points omit Γ, so they can overstate even the slab's gap, and serve only to compare states. Where a molecule has no bound empty level, its LUMO is a state of its box. The dipole is the whole cell's, and is positive where its positive end is on top. Bader's charges are left out where their basins were doubtful, and on a slab with covalent bonds between like atoms, where their signs can mislead. Hirshfeld's are on another scale, and are usually several times smaller. ", "in_order": [{"state": "the surface before the step", "is": "a minimum", "bonded_neighbours_Å": {"Ge46": "Ge39 2.44, Ge40 2.44, Ge37 2.44"}, "hirshfeld_charges_e": {"Ge46": 0.01}, "moments_muB": {"cell": 1.0, "Ge46": 0.6}, "gap_eV": {"r²SCAN+rVV10": 0.54, "HSE06-D3(BJ)": 0.88}, "band_edges_from_the_vacuum_eV": {"r²SCAN+rVV10": {"highest_filled": -4.71, "lowest_empty": -4.17}, "HSE06-D3(BJ)": {"highest_filled": -4.88, "lowest_empty": -4.0}}, "dipole_e_Å": -0.03}, {"state": "the arriving gas", "is": "a molecule of PF₅", "lengths_Å": {"F73–P72": 1.54}, "bonded_neighbours_Å": {"P72": "F73 1.54, F76 1.54, F75 1.54, F77 1.58, F74 1.58", "F73": "P72 1.54"}, "hirshfeld_charges_e": {"P72": 0.65, "F73": -0.1}, "homo_lumo_gap_eV": {"r²SCAN+rVV10": 9.72, "HSE06-D3(BJ)": 10.9}}, {"state": "the path's start", "is": "a minimum", "energy_eV": -0.51, "lengths_Å": {"Ge46–F73": 2.82, "F73–P72": 1.64}, "bonded_neighbours_Å": {"Ge46": "P72 2.40, Ge39 2.44, Ge40 2.44, Ge37 2.45", "P72": "F75 1.57, F76 1.63, F74 1.63, F77 1.63, F73 1.64, Ge46 2.40", "F73": "P72 1.64"}, "hirshfeld_charges_e": {"Ge46": 0.03, "P72": 0.43, "F73": -0.18}, "moments_muB": {"cell": 1.0}, "gap_eV": {"r²SCAN+rVV10": 0.0, "HSE06-D3(BJ)": 0.0}, "dipole_e_Å": -1.06, "other_bonds_since_the_reactants": "Ge46–P72 formed"}, {"state": "the saddle", "is": "a saddle", "energy_eV": 0.48, "lengths_Å": {"Ge46–F73": 2.02, "F73–P72": 1.91}, "angles_deg": {"P72–F73–Ge46": 95}, "bonded_neighbours_Å": {"Ge46": "F73 2.02, Ge40 2.43, Ge37 2.43, Ge39 2.46", "P72": "F75 1.55, F76 1.58, F77 1.62, F74 1.62, F73 1.91", "F73": "P72 1.91, Ge46 2.02"}, "hirshfeld_charges_e": {"Ge46": 0.13, "P72": 0.48, "F73": -0.16}, "moments_muB": {"cell": 1.0, "P72": 0.43, "F73": 0.11}, "gap_eV": {"r²SCAN+rVV10": 1.06, "HSE06-D3(BJ)": 1.42}, "dipole_e_Å": -0.49}, {"state": "the path's end", "is": "a minimum", "energy_eV": 0.31, "lengths_Å": {"Ge46–F73": 1.82, "F73–P72": 2.38}, "bonded_neighbours_Å": {"Ge46": "F73 1.82, Ge37 2.43, Ge40 2.43, Ge39 2.45", "P72": "F75 1.55, F76 1.56, F74 1.61, F77 1.62", "F73": "Ge46 1.82"}, "hirshfeld_charges_e": {"Ge46": 0.16, "P72": 0.51, "F73": -0.21}, "moments_muB": {"cell": 1.0, "P72": 0.56, "F74": 0.14, "F77": 0.14}, "gap_eV": {"r²SCAN+rVV10": 1.37, "HSE06-D3(BJ)": 1.72}, "dipole_e_Å": -0.45}, {"state": "the surface after the step", "is": "a minimum", "lengths_Å": {"Ge46–F73": 1.77}, "bonded_neighbours_Å": {"Ge46": "F73 1.77, Ge40 2.44, Ge39 2.44, Ge37 2.44", "F73": "Ge46 1.77"}, "hirshfeld_charges_e": {"Ge46": 0.17, "F73": -0.26}, "gap_eV": {"r²SCAN+rVV10": 1.48, "HSE06-D3(BJ)": 1.81}, "band_edges_from_the_vacuum_eV": {"r²SCAN+rVV10": {"highest_filled": -4.99, "lowest_empty": -3.5}, "HSE06-D3(BJ)": {"highest_filled": -5.17, "lowest_empty": -3.36}}, "dipole_e_Å": -0.22}, {"state": "the leaving gas", "is": "a molecule of PF₄", "bonded_neighbours_Å": {"P72": "F75 1.55, F76 1.55, F74 1.61, F77 1.61"}, "hirshfeld_charges_e": {"P72": 0.54}, "moments_muB": {"molecule": 1.0, "P72": 0.6, "F74": 0.17, "F77": 0.17}, "homo_lumo_gap_eV": {"r²SCAN+rVV10": 2.86, "HSE06-D3(BJ)": 3.7}}]}, "structures": {"about": "Positions in Å of the reacting groups and the atoms that hold them, with the vacuum along +z. The minima and saddles are r²SCAN+rVV10's. The slab is periodic in its plane, so two bonded atoms may be printed a cell apart.", "the path's start": "Ge37 2.02 8.06 14.08; Ge39 4.00 4.66 14.08; Ge40 5.97 8.06 14.09; Ge46 3.99 6.93 14.97; P72 3.99 7.01 17.37; F73 4.33 8.60 17.22; F74 2.40 7.35 17.32; F75 4.02 7.09 18.94; F76 3.64 5.41 17.39; F77 5.58 6.66 17.29", "the saddle": "Ge37 1.95 8.10 14.05; Ge39 4.01 4.58 14.13; Ge40 6.05 8.10 14.05; Ge46 4.00 6.96 14.71; P72 4.00 5.94 17.41; F73 4.01 7.67 16.60; F74 2.39 5.99 17.27; F75 4.00 6.64 18.79; F76 4.00 4.44 17.91; F77 5.62 5.99 17.28", "the path's end": "Ge37 1.96 8.11 14.03; Ge39 4.01 4.59 14.12; Ge40 6.05 8.10 14.05; Ge46 4.00 6.97 14.71; P72 4.42 5.47 18.06; F73 3.92 7.20 16.51; F74 2.82 5.27 18.15; F75 4.41 6.68 19.03; F76 4.77 4.30 19.03; F77 5.95 5.75 17.59"}, "notes_on_the_results": {"doubts": ["In the path's start the slab has no gap over its k-points, as where a carrier spreads through it, so its total moment is only the one that was imposed. "]}, "run_times": ["search for the step's paths with the learned potential PET-MAD and D3(BJ) (77 atoms): 1,176 s on 16 vCPUs (AMD EPYC).", "starts for a second search with the learned potential PET-MAD and D3(BJ) (77 atoms): 258 s on 8 vCPUs (AMD EPYC).", "searches for saddles and their ends with a learned potential, and not DFT (77 atoms): 14 s on one shared H100.", "single points on a second search's paths with the learned potential PET-MAD and D3(BJ) (77 atoms): 78 s on 4 vCPUs (AMD EPYC).", "search for the lowest product with the learned potential PET-MAD and D3(BJ) (77 atoms): 78 s on 16 vCPUs (Intel Xeon).", "first guesses at the step's saddles with the learned potential PET-MAD and D3(BJ) (77 atoms): 146 s on 16 vCPUs (Intel Xeon).", "relaxations with a learned potential, and not DFT (72 atoms): 18 s on one shared H100.", "checks of the proposed structures with the learned potential PET-MAD and D3(BJ) (77 atoms): 25 s on 8 vCPUs (AMD EPYC).", "single points of a molecule or a capped cluster in HSE06-D3(BJ), ωB97M-V, r²SCAN+rVV10, in a triple-zeta basis, in PySCF, 4 runs (5 to 14 atoms): 47 to 198 s each on 8 vCPUs (AMD EPYC, Intel Xeon).", "single points of a molecule or a capped cluster in HSE06-D3(BJ), ωB97M-V, r²SCAN+rVV10, in a triple-zeta basis, in PySCF, 2 runs (19 atoms): 585 to 618 s each on 16 vCPUs (AMD EPYC)."]}